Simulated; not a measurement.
{"formula": "Ag2MgSnTe4", "space_group": "I-4", "property": "orbital make-up of the electronic states", "method": {"name": "r²SCAN+rVV10, with Löwdin's projections of the states", "program": "our DFT code", "known_error": "In our tests on 61 crystals, our DFT code and VASP agreed within 0.05 eV on a centre and 1 point on a share nine times in ten, but another choice of orbitals often changes a share by 10 to 60% of itself, and typically moves a centre by 0.1 eV, or by 0.3 for an early metal's d and 0.7 for a metal's p."}, "notes": ["Our DFT code projects the states on free atoms' orbitals, made orthogonal by Löwdin's method, and our own script averages over energy, so counts and shares are approximate.", "A shell's centre is the mean energy of the middle 80% of its filled states, over all its element's atoms, and its marks are the means around their 10% and 90% points. Its count includes its share of the bonds, so a formally empty shell has one too.", "Energies are from the valence-band top, and states are counted down to −12 eV, or −17 for Sn 5s, Sn 5p, Te 5s and Te 5p. A shell may have gaps between its marks, so its centre is a mean and needn't be a level. Weight in a distant band can pull a mark far out, and the centre too.", "The shares of the highest filled and the lowest empty state are means over any states that are degenerate with them. Those within 0.3 eV can differ, since a flatter band nearby can outweigh that state.", "The rest of the states lies in shells that aren't named, such as most elements' outer s, or in no orbital, as between the atoms. Most metals' empty p shells aren't projected on, so their neighbours' counts and shares take in part of that weight.", "These states are calculated without spin–orbit coupling, which would split Sn 5p and Te 5p.", "The remaining notes are on the crystal's structure and ground state.", "r²SCAN+rVV10 puts Cu's and Ag's filled d levels too high, so such a compound's gap is typically 0.6 to 1.1 eV too narrow, and can close.", "With spin–orbit coupling a gap in r²SCAN+rVV10 is usually too narrow, so it needn't be nearer the real one than the gap without."], "structure": {"cell": {"a": 6.453, "c": 12.692}, "sites": [["Ag", "2a", 0, 0, 0], ["Ag", "2c", 0, 0.5, 0.25], ["Mg", "2b", 0, 0, 0.5], ["Sn", "2d", 0, 0.5, 0.75], ["Te", "8g", 0.2482, 0.25, 0.8759]], "relaxed_in": "r²SCAN+rVV10", "starting_structure": "a calculated one from the Alexandria database"}, "values": {"filled_shells": {"Ag 4d": {"electrons_per_atom": 9.9, "centre_eV": -3.77, "lower_mark_eV": -4.4, "upper_mark_eV": -2.0}, "Sn 5s": {"electrons_per_atom": 1.4, "centre_eV": -8.13, "lower_mark_eV": -11.9, "upper_mark_eV": -5.7}, "Sn 5p": {"electrons_per_atom": 2.2, "centre_eV": null, "lower_mark_eV": null, "upper_mark_eV": -1.9}, "Te 5s": {"electrons_per_atom": 1.8, "centre_eV": -11.16, "lower_mark_eV": -11.9, "upper_mark_eV": -7.9}, "Te 5p": {"electrons_per_atom": 4.7, "centre_eV": -2.49, "lower_mark_eV": -4.6, "upper_mark_eV": -0.6}}, "shares_within_0.3_eV_of_the_valence_band_top_percent": {"Te 5p": 79, "Ag 4d": 16, "Sn 5p": 1, "the rest": 3}, "shares_within_0.3_eV_of_the_conduction_band_bottom_percent": {"Te 5p": 55, "Sn 5s": 26, "Te 5s": 5, "Ag 4d": 3, "Sn 5p": 1, "the rest": 10}, "shares_of_the_highest_filled_state_percent": {"Te 5p": 81, "Ag 4d": 16, "the rest": 2}, "shares_of_the_lowest_empty_state_percent": {"Te 5p": 34, "Sn 5s": 22, "Te 5s": 17, "Ag 4d": 2, "the rest": 25}}, "ground_state": {"method": "r²SCAN+rVV10", "program": "our DFT code", "energy_above_hull_meV_per_atom": 35, "magnetic_order": "none"}, "notes_on_the_results": {"notes": ["Part of Sn 5p lies far down, among the s bands, which pull its lower mark down to −11.1 eV, and can pull its centre too, which comes out at −4.46 eV, so neither is given as a value."]}, "run_times": {"this_property": ["Our DFT code, r²SCAN+rVV10 single point with density of states (8 atoms, 5×5×5 k-mesh, 10×10×10 k-mesh for the density of states): 26 s on 16 vCPUs (AMD EPYC)."]}}